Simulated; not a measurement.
{"formula": "SrLa5Sb6", "space_group": "C2/m", "property": "Bader charges", "method": {"name": "r²SCAN+rVV10, with Bader's analysis of the density", "program": "our DFT code", "known_error": "In our tests on over 100 crystals, our DFT code's and VASP's mean charges of an element differed by 0.01 e in the median, and by about 0.3 e at most, in perchlorates, where our DFT code's match a calculation with all the electrons."}, "notes": ["A Bader charge is not an oxidation state: in a salt it's usually smaller, and in an alloy it also counts how the atoms share the space.", "Our own script averages the atoms' charges, and gives any maximum of the density on a bond between two like atoms of a non-metal or metalloid to those atoms.", "Electrons between the atoms, as in an electride, count as an atom's unless the density has a maximum there.", "The values leave out spin–orbit coupling."], "values": {"mean_charges_e": {"Sr": 1.4, "La": 1.6, "Sb": -1.56}, "mean_basin_volumes_Å3": {"Sr": 20.6, "La": 24.6, "Sb": 46.5}}, "structure": {"cell": {"a": 8.03, "b": 13.907, "c": 8.025, "beta": 109.47}, "sites": [["Sr", "2a", 0, 0, 0], ["La", "2d", 0, 0.5, 0.5], ["La", "4g", 0, 0.3328, 0], ["La", "4h", 0, 0.1647, 0.5], ["Sb", "4i", 0.2558, 0, 0.7474], ["Sb", "8j", 0.2453, 0.33, 0.7466]], "relaxed_in": "r²SCAN+rVV10", "starting_structure": "a calculated one from the Alexandria database"}, "ground_state": {"method": "r²SCAN+rVV10", "program": "our DFT code", "energy_above_hull_meV_per_atom": 38, "magnetic_order": "none"}, "run_times": {"this_property": ["Our DFT code, r²SCAN+rVV10 single point with Bader charges (12 atoms, 6×6×6 k-mesh): 31 s on 16 vCPUs (AMD EPYC)."]}}